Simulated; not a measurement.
{"formula": "KGaCl4", "space_group": "Pnna", "property": "effective masses", "method": {"name": "r²SCAN+rVV10 without spin–orbit coupling or phonons, as the bare bands' conductivity masses, averaged over each edge's carriers at 300 K", "program": "The DFT code and BoltzTraP2 26.3.1", "known_error": "We have no test on bands as narrow as its holes', whose masses depend strongly on the functional, and whose real carriers often hop as small polarons, while in our tests the electrons' masses of 12 semiconductors were 8% off HSE06's."}, "notes": ["A carrier's mass is the harmonic mean over directions.", "The distance to the next band is the least at one k-point, among the states within 0.1 eV of the edge.", "The remaining notes are on the crystal's structure and ground state.", "The gap of a halide in r²SCAN+rVV10 is typically 25 to 35% too narrow, by our tests."], "caution": "The crystal's structure or ground state is in some doubt; see the notes after the results.", "structure": {"cell": {"a": 7.262, "b": 9.621, "c": 9.531}, "sites": [["K", "4d", 0.1804, 0.25, 0.25], ["Ga", "4c", 0.25, 0, 0.6832], ["Cl", "8e", 0.0121, 0.0454, 0.8164], ["Cl", "8e", 0.1663, 0.6768, 0.9459]], "relaxed_in": "r²SCAN+rVV10", "starting_structure": "a measured one from the Crystallography Open Database"}, "values": {"electron_mass_mₑ": 0.59, "electron_masses_by_direction_mₑ": {"along a": 0.55, "along b": 0.61, "along c": 0.61}, "electron_density_of_states_mass_mₑ": 0.57, "effective_density_of_conduction_states_at_300_K_per_cm3": 1.1e+19, "conduction_bottom_at": "Γ", "distance_to_the_next_conduction_band_eV": 0.28, "hole_mass_mₑ": 4.6, "hole_masses_by_direction_mₑ": {"along a": 2.5, "along b": 5.9, "along c": 11}, "hole_density_of_states_mass_mₑ": 4.2, "effective_density_of_valence_states_at_300_K_per_cm3": 2.2e+20, "valence_top_at": "Γ", "distance_to_the_next_valence_band_eV": 0.0}, "ground_state": {"method": "r²SCAN+rVV10", "program": "dft", "energy_above_hull_meV_per_atom": 0, "magnetic_order": "none"}, "notes_on_the_results": {"notes": ["The remaining notes are on the crystal's structure and ground state.", "Its volume ends 5% smaller than in the measured structure from which it began, which is beyond the usual error.", "The crystal's relaxation began in space group P2_1/c with 24 atoms in the primitive cell, and ended within 0.03 Å of the higher symmetry of space group Pnna."]}, "run_times": {"this_property": ["r²SCAN+rVV10 single point with band energies, 5 runs (24 atoms, 16 k-points): from 14 s (bands at 26 k-points) to 60 s (bands at 320 k-points) on 16 vCPUs (AMD EPYC), summing to 3.3 min.", "BoltzTraP2, band interpolation and Boltzmann transport (24 atoms, 15 bands, 356 irreducible k-points): 5 s on 4 vCPUs (Intel Xeon).", "Together these used 54 vCPU-minutes."]}}